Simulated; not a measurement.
{"material": "amorphous SiO₂/largely crystalline HfO₂ with an oxide layer of 50% Ga and 50% Zr", "family": "dipole layers between amorphous silica and largely crystalline hafnia", "design": {"dopant": "Zr", "codopant": "Ga", "share": 50}, "added_cations_1e14_per_cm2": {"Ga": 3.63, "Zr": 3.63}, "method": "Learned potentials made this structure. NEP89 quenched the two films, and PET-MAD relaxed them, and then, with every mass set to 25 u, melted the middle of the stack at 5000 K, held it at 3200 K for 4.5 ps, cooled it to 1400 K in 9 ps and then to 100 K, and relaxed it. r²SCAN at 500 eV (PAW, Γ point, dipole correction) then relaxed it for up to 12 steps, towards 0.12 eV/Å. Atoms tagged 0 stayed where the potentials put them, and those tagged 2 moved as one body. The undoped stacks' and crystalline oxides' values were calculated beforehand in the DFT code, with the same PAW files. A threshold shift is the vacuum step of a blank, which is the same stack with a layer of HfO₂, less this stack's.", "check_against_measurements": "This method missed its check: for six elements, differences between mean shifts were 0.32 V off, where 0.25 was allowed and predicting no change gives 0.44. That supports a large change's direction, and not its size. The other quantities are unchecked. No measured shift was compared for Ga. No measured shift was compared for Zr.", "limits": "There is no silicon channel, gate metal or fixed charge, and the layer was put at the interface by hand. The potentials have no explicit long-range electrostatics. PET-MAD's energies favour large dipoles more than r²SCAN's do, so it probably exaggerates differences between layers. The slab's free faces can set its gap. The melt's height is fixed by an assumed volume for each oxide, which the added thickness mostly repeats.", "note": "This is one small glass. Its step scatters from glass to glass by 0.6 to 1.2 V, depending on the layer, so only the mean of many is a prediction. A state's shares are as the DFT code divides it among the atoms, and another division would give other shares.", "zero_of_the_shifts": "The blank only adds HfO₂ to HfO₂, which should shift nothing, yet its vacuum step lies 0.26 ± 0.05 V from that of the stack with no layer, for an unknown cause. So the zero of these shifts is unsure by about that much, and those from the blank were mostly more negative than the measured ones.", "threshold_shift_of_all_cells_V": {"mean": 0.006, "standard_error": 0.062, "cells": 125, "mean_from_the_stack_with_no_layer": 0.278}, "r2SCAN": {"vacuum_step_hafnia_less_silica_eV": -1.603, "slab_gap_eV": 4.231, "highest_filled_state_shares": {"O": 0.93, "Si": 0.0, "Hf": 0.06, "Zr": 0.01, "Ga": 0.0}, "lowest_empty_state_shares": {"O": 0.41, "Si": 0.0, "Hf": 0.53, "Zr": 0.03, "Ga": 0.03}, "threshold_shift_V": -0.325, "largest_force_left_eV_per_angstrom": 0.044, "dopants": {"Ga": {"effective_coordination_number": 3.99, "oxygen_bond_angstrom": 1.879, "share_of_its_oxygens_on_Si": 0.19, "share_of_its_oxygens_on_Hf": 0.81}, "Zr": {"effective_coordination_number": 4.92, "oxygen_bond_angstrom": 2.075, "share_of_its_oxygens_on_Si": 0.41, "share_of_its_oxygens_on_Hf": 0.53}}, "Si_O_Si_bridges": 43, "oxygens_on_one_Si": 10, "O_O_bonds": 0}, "structure_from_the_learned_potentials": {"cell_angstrom": [10.5, 10.5, 29.0], "elements": "O O O O Si O O Si Si Si O O Si O O O O Si Si O O O O O Si Si O Si O O O O O Si Si Si O Si Si Si Si O O O O O O Si O O O O O O O O O O Si Si Si O O Si O O Si O O O Si O O O O O Hf O O Hf O O O O Hf O O O O O O O Hf O Hf O Hf O O Hf O O Hf Hf Hf Hf O Hf Hf O O Hf O O Hf O O O O O O Hf Hf O Hf O O O O O Hf Hf Hf O O Hf O Hf O O Hf O O O O O O O Zr O O Ga O Zr O O O O Ga Zr Zr O Ga O O Ga", "tags": "1011010000011000100100010110010101111111100011011001010111101110100100012111122221221221111122111222111211122112121221212111211212122222122112221111111111111111111111", "positions_angstrom": [[2.742, 7.227, 9.897], [8.428, 9.501, 7.508], [1.211, 2.588, 9.741], [3.039, 5.801, 12.011], [6.46, 1.243, 6.031], [7.271, 6.791, 12.083], [7.334, 5.438, 5.748], [0.918, 10.482, 6.546], [5.293, 10.36, 8.276], [8.407, 6.592, 6.207], [3.147, 2.494, 6.114], [1.116, 3.776, 12.264], [6.561, 7.985, 11.263], [2.041, 4.934, 6.085], [6.105, 4.55, 7.998], [6.341, 0.931, 7.624], [5.263, 0.001, 9.888], [0.314, 2.493, 8.358], [7.405, 8.448, 8.203], [2.073, 9.87, 10.284], [0.814, 1.424, 7.268], [8.409, 8.034, 5.376], [5.873, 8.886, 7.815], [4.735, 5.489, 9.922], [0.693, 5.272, 6.952], [6.318, 0.318, 11.101], [5.901, 1.512, 12.096], [3.574, 0.929, 6.16], [9.287, 2.164, 8.751], [4.992, 3.033, 10.248], [3.861, 0.274, 7.635], [4.241, 3.204, 13.067], [2.281, 0.068, 5.648], [0.757, 9.505, 9.38], [2.033, 10.13, 11.915], [1.462, 5.395, 12.124], [6.311, 5.67, 14.329], [1.205, 6.795, 9.635], [9.137, 1.267, 10.101], [7.167, 5.412, 12.978], [1.323, 1.335, 15.413], [7.872, 6.982, 7.699], [10.147, 10.115, 5.597], [5.003, 0.852, 5.361], [6.588, 9.468, 11.958], [0.22, 8.043, 9.776], [0.218, 3.897, 7.617], [5.359, 3.041, 11.899], [1.73, 1.237, 12.012], [9.927, 5.966, 6.181], [1.153, 6.205, 8.18], [4.962, 7.631, 11.255], [7.592, 0.254, 5.371], [0.863, 9.161, 12.502], [3.555, 4.084, 8.125], [7.651, 0.815, 10.344], [3.313, 9.844, 12.9], [6.447, 4.226, 12.098], [0.871, 2.414, 11.344], [6.264, 4.364, 6.366], [3.895, 6.53, 10.784], [10.092, 0.006, 9.829], [0.721, 5.732, 10.739], [4.898, 4.13, 9.039], [9.768, 2.087, 11.376], [6.743, 2.852, 5.917], [3.355, 4.049, 6.499], [0.554, 2.331, 14.414], [0.94, 9.397, 7.75], [4.732, 4.597, 5.811], [8.635, 9.6, 5.898], [7.313, 8.251, 9.827], [4.568, 9.527, 21.823], [0.932, 4.338, 18.801], [0.549, 7.302, 19.94], [3.25, 4.243, 19.956], [9.835, 4.329, 17.544], [7.337, 0.781, 23.583], [2.039, 9.526, 21.617], [0.797, 2.528, 23.205], [7.336, 7.784, 23.595], [8.556, 2.644, 17.933], [7.336, 4.276, 23.589], [4.893, 4.282, 23.632], [4.555, 0.879, 17.312], [4.893, 7.776, 23.634], [4.572, 2.53, 21.818], [8.326, 0.695, 16.179], [1.318, 6.865, 17.619], [8.533, 4.323, 19.948], [5.999, 7.591, 19.336], [3.615, 6.003, 18.114], [6.042, 2.528, 23.212], [9.815, 9.527, 21.826], [4.624, 4.147, 18.221], [6.222, 5.344, 17.47], [7.299, 2.701, 19.58], [4.895, 0.78, 23.634], [7.288, 6.036, 21.634], [6.04, 9.527, 23.215], [8.799, 3.702, 15.725], [3.202, 7.991, 19.778], [9.774, 0.747, 18.139], [0.791, 6.028, 23.208], [2.012, 2.54, 19.486], [7.213, 9.347, 19.524], [3.332, 2.519, 17.919], [3.454, 7.778, 22.103], [6.036, 6.029, 23.215], [8.457, 7.723, 19.94], [8.147, 0.758, 19.87], [8.701, 7.78, 22.116], [0.641, 1.539, 16.874], [7.286, 9.529, 21.63], [7.286, 5.951, 19.343], [4.57, 6.03, 21.815], [10.149, 4.282, 23.636], [3.031, 0.767, 19.975], [2.09, 7.781, 23.581], [5.985, 4.376, 19.743], [9.817, 6.032, 21.822], [1.983, 6.065, 19.466], [8.227, 9.187, 15.836], [0.543, 9.682, 18.717], [3.456, 4.279, 22.1], [5.64, 9.955, 18.422], [3.006, 1.529, 15.411], [2.043, 2.53, 21.617], [6.872, 7.939, 16.443], [2.09, 4.275, 23.574], [4.488, 8.166, 18.079], [3.458, 0.778, 22.1], [8.704, 4.28, 22.115], [10.15, 0.78, 23.634], [9.819, 2.532, 21.822], [0.795, 9.526, 23.207], [0.242, 1.73, 19.5], [8.707, 0.779, 22.112], [2.09, 0.776, 23.571], [4.326, 7.38, 16.148], [10.078, 7.861, 18.34], [2.04, 6.034, 21.621], [10.148, 7.776, 23.639], [7.292, 2.534, 21.628], [8.664, 4.888, 13.276], [10.01, 8.308, 16.212], [2.162, 7.727, 14.949], [0.729, 5.998, 13.451], [10.209, 4.151, 14.279], [5.79, 2.206, 18.402], [3.756, 4.46, 15.956], [7.57, 2.365, 16.161], [8.85, 8.803, 14.012], [3.288, 9.52, 14.878], [3.202, 9.735, 17.685], [8.594, 9.428, 18.041], [8.937, 6.033, 17.959], [4.924, 10.192, 15.713], [4.229, 3.005, 14.872], [2.524, 6.126, 16.186], [0.249, 8.288, 14.162], [0.613, 4.875, 15.984], [6.027, 6.408, 15.937], [1.295, 10.228, 14.996], [5.722, 2.357, 15.867], [2.194, 9.642, 19.546]]}, "structure_after_r2SCAN": {"cell_angstrom": [10.5, 10.5, 29.0], "elements": "O O O O Si O O Si Si Si O O Si O O O O Si Si O O O O O Si Si O Si O O O O O Si Si Si O Si Si Si Si O O O O O O Si O O O O O O O O O O Si Si Si O O Si O O Si O O O Si O O O O O Hf O O Hf O O O O Hf O O O O O O O Hf O Hf O Hf O O Hf O O Hf Hf Hf Hf O Hf Hf O O Hf O O Hf O O O O O O Hf Hf O Hf O O O O O Hf Hf Hf O O Hf O Hf O O Hf O O O O O O O Zr O O Ga O Zr O O O O Ga Zr Zr O Ga O O Ga", "tags": "1011010000011000100100010110010101111111100011011001010111101110100100012111122221221221111122111222111211122112121221212111211212122222122112221111111111111111111111", "positions_angstrom": [[2.798, 7.223, 9.851], [8.428, 9.501, 7.508], [1.258, 2.589, 9.695], [3.112, 5.858, 12.008], [6.46, 1.243, 6.031], [7.319, 6.714, 11.929], [7.334, 5.438, 5.748], [0.918, 10.482, 6.546], [5.293, 10.36, 8.276], [8.407, 6.592, 6.207], [3.147, 2.494, 6.114], [1.271, 3.755, 12.18], [6.621, 7.973, 11.221], [2.041, 4.934, 6.085], [6.105, 4.55, 7.998], [6.341, 0.931, 7.624], [5.305, -0.031, 9.889], [0.314, 2.493, 8.358], [7.405, 8.448, 8.203], [2.185, 9.901, 10.113], [0.814, 1.424, 7.268], [8.409, 8.034, 5.376], [5.873, 8.886, 7.815], [4.763, 5.441, 9.969], [0.693, 5.272, 6.952], [6.36, 0.271, 11.098], [5.899, 1.462, 12.071], [3.574, 0.929, 6.16], [9.287, 2.164, 8.751], [5.009, 2.941, 10.131], [3.861, 0.274, 7.635], [4.257, 3.255, 12.835], [2.281, 0.068, 5.648], [0.791, 9.514, 9.36], [2.185, 10.115, 11.741], [1.567, 5.376, 12.065], [6.4, 5.442, 14.07], [1.25, 6.811, 9.618], [9.179, 1.269, 10.111], [7.279, 5.285, 12.727], [1.383, 1.232, 15.094], [7.872, 6.982, 7.699], [10.147, 10.115, 5.597], [5.003, 0.852, 5.361], [6.642, 9.429, 11.966], [0.269, 8.055, 9.78], [0.218, 3.897, 7.617], [5.412, 2.983, 11.744], [1.866, 1.21, 11.905], [9.927, 5.966, 6.181], [1.153, 6.205, 8.18], [5.021, 7.651, 11.182], [7.592, 0.254, 5.371], [1.022, 9.109, 12.263], [3.555, 4.084, 8.125], [7.704, 0.806, 10.387], [3.475, 9.804, 12.682], [6.587, 4.09, 11.852], [0.968, 2.384, 11.292], [6.264, 4.364, 6.366], [3.946, 6.55, 10.758], [10.147, 0.018, 9.839], [0.791, 5.736, 10.717], [4.898, 4.13, 9.039], [9.858, 2.088, 11.37], [6.743, 2.852, 5.917], [3.355, 4.049, 6.499], [0.553, 2.198, 14.121], [0.94, 9.397, 7.75], [4.732, 4.597, 5.811], [8.635, 9.6, 5.898], [7.379, 8.299, 9.815], [4.669, 9.426, 21.413], [1.0, 4.255, 18.503], [0.64, 7.24, 19.564], [3.35, 4.138, 19.559], [9.87, 4.201, 17.297], [7.438, 0.679, 23.173], [2.14, 9.424, 21.207], [0.898, 2.426, 22.795], [7.438, 7.682, 23.184], [8.594, 2.505, 17.562], [7.438, 4.174, 23.179], [4.995, 4.18, 23.221], [4.619, 0.78, 17.022], [4.994, 7.674, 23.224], [4.674, 2.428, 21.408], [8.387, 0.62, 15.779], [1.376, 6.778, 17.245], [8.649, 4.216, 19.505], [6.088, 7.485, 18.94], [3.673, 5.914, 17.732], [6.143, 2.426, 22.802], [9.916, 9.425, 21.416], [4.687, 4.059, 17.844], [6.293, 5.259, 17.118], [7.362, 2.598, 19.198], [4.996, 0.678, 23.224], [7.389, 5.934, 21.224], [6.142, 9.426, 22.805], [8.814, 3.648, 15.431], [3.293, 7.903, 19.388], [9.838, 0.644, 17.775], [0.893, 5.926, 22.798], [2.076, 2.449, 19.084], [7.288, 9.248, 19.132], [3.386, 2.445, 17.522], [3.555, 7.676, 21.693], [6.138, 5.927, 22.805], [8.542, 7.63, 19.545], [8.236, 0.651, 19.487], [8.802, 7.678, 21.706], [0.734, 1.46, 16.565], [7.388, 9.428, 21.22], [7.361, 5.857, 18.938], [4.672, 5.928, 21.405], [10.25, 4.18, 23.226], [3.126, 0.659, 19.535], [2.191, 7.679, 23.171], [6.085, 4.278, 19.363], [9.918, 5.93, 21.412], [2.049, 5.975, 19.079], [8.273, 9.117, 15.445], [0.611, 9.597, 18.337], [3.558, 4.177, 21.69], [5.674, 9.848, 18.114], [3.06, 1.422, 15.069], [2.145, 2.429, 21.207], [6.957, 7.837, 16.058], [2.191, 4.173, 23.164], [4.574, 8.049, 17.696], [3.56, 0.676, 21.69], [8.806, 4.178, 21.704], [10.251, 0.678, 23.224], [9.921, 2.43, 21.412], [0.896, 9.424, 22.797], [0.294, 1.659, 19.121], [8.808, 0.677, 21.702], [2.191, 0.674, 23.161], [4.417, 7.282, 15.78], [10.145, 7.77, 17.962], [2.142, 5.933, 21.211], [10.249, 7.674, 23.228], [7.393, 2.432, 21.218], [8.804, 4.831, 12.968], [10.062, 8.25, 15.865], [2.262, 7.689, 14.668], [0.824, 5.939, 13.399], [10.265, 4.05, 14.057], [5.82, 2.08, 18.108], [3.819, 4.386, 15.641], [7.615, 2.276, 15.8], [8.947, 8.725, 13.651], [3.398, 9.456, 14.651], [3.26, 9.602, 17.249], [8.644, 9.345, 17.646], [9.011, 5.95, 17.574], [5.069, 10.138, 15.424], [4.263, 2.914, 14.607], [2.556, 6.033, 15.807], [0.342, 8.229, 13.885], [0.682, 4.699, 15.768], [6.09, 6.313, 15.588], [1.362, 10.132, 14.712], [5.762, 2.308, 15.597], [2.268, 9.531, 19.139]]}, "run_times": ["melt and quench of 2 cells with the learned potential PET-MAD, 64 runs (166 atoms): 2,154 to 4,766 s each on 4 vCPUs (AMD EPYC, Intel Xeon).", "r²SCAN relaxation, 128 runs (166 atoms): 99 to 749 s each on 16 vCPUs (AMD EPYC, Intel Xeon).", "HSE06 single point, 4 runs (166 atoms): 464 to 892 s each on 16 vCPUs (AMD EPYC, Intel Xeon)."]}